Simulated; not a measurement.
{"formula": "Sr3CaU2N6", "space_group": "C2/m", "property": "relaxed structure and formation energy", "method": {"name": "r²SCAN", "program": "dft", "known_error": "On compounds of Pa to Cm in our tests, with or without rVV10, it missed over 50 measured formation enthalpies by 0.07 to 0.08 eV per atom and 147 volumes by 2.2% on average. Its competing phases and elements may have used any of our builds. Put on one zero, their energies agreed within 0.13 meV per atom in nine of ten, but about one magnetic run in fifty ended in another state."}, "notes": ["A learned potential took the relaxation's first steps, and DFT finished it. No distortion of lower symmetry was looked for, except any that an order of spins or orbitals brings, so the crystal may be unstable against one.", "The values with spin–orbit coupling rest on a further run, with no atom moved and the spins started along c. All the others leave it out. With Pa to Cm we haven't tested the coupling's effect on the formation energy against measurement, and it can differ much between functionals and between programs.", "The hull is built from a list of measured and predicted phases of these elements, in the same method. Most of those were relaxed by a learned potential and then loosely by DFT, which in a few left the potential's cell as it was.", "In our tests the cohesive energies of Th to Cm missed by up to 1 eV per atom.", "A label such as Sr1 counts that element's sites, in the structure's order.", "The formation energy is relative to fcc Sr (ferromagnetic in r²SCAN, unlike the real metal; the moments lower that metal by about 8 meV per Sr atom), fcc Ca, α-U and N₂ molecules.", "Our list of phases has no other structure of this formula, so none was compared.", "A partly filled 5f shell has several states in r²SCAN, and a calculation can end in one that is up to 0.1 eV per atom above the lowest, with another gap and another ranking of the magnetic orders. In our tests against measurement, r²SCAN bound U₂N₃ too strongly, by 0.12 to 0.15 eV per atom, though it had UN's formation energy right.", "The moments on uranium are the spins alone, without the orbital moment, which opposes the spin and is usually as large or larger. The real moments on uranium, and their order, may be quite different, or they may vanish.", "Uranium has no stable isotope, so this crystal is radioactive.", "Its gap is called direct or indirect in the zone of the magnetic cell, which is twice as large as the crystal's primitive cell and folds its bands. r²SCAN puts the filled 5f levels of uranium too high and the empty ones too low, so the real gap may be much wider than r²SCAN's.", "Its two gaps alone don't show whether spin–orbit coupling has inverted the bands.", "With spin–orbit coupling a gap in r²SCAN is usually too narrow, unless the bands are inverted, so it needn't be nearer the real one than the gap without.", "r²SCAN can choose the wrong magnetic order, or give one to a crystal that really has none."], "structure": {"cell": {"a": 15.497, "b": 3.621, "c": 7.267, "beta": 105}, "sites": [["Sr", "2a", 0, 0, 0], ["Sr", "4i", 0.3378, 0, 0.6646], ["Ca", "2c", 0, 0, 0.5], ["U", "4i", 0.3346, 0, 0.1742], ["N", "4i", 0.1672, 0, 0.6217], ["N", "4i", 0.1829, 0, 0.0587], ["N", "4i", 0.4757, 0, 0.2424]], "relaxed_in": "r²SCAN", "before_relaxation": {"source": "a calculated one from the Alexandria database", "space_group": "C2/m", "cell": {"a": 15.542, "b": 3.628, "c": 7.286, "beta": 105.07}, "sites": [["Sr", "2a", 0, 0, 0], ["Sr", "4i", 0.3366, 0, 0.6649], ["Ca", "2c", 0, 0, 0.5], ["U", "4i", 0.3339, 0, 0.1732], ["N", "4i", 0.1666, 0, 0.6253], ["N", "4i", 0.184, 0, 0.0574], ["N", "4i", 0.4741, 0, 0.2417]]}}, "values": {"formation_energy_eV_per_atom": -1.412, "energy_above_hull_meV_per_atom": 25, "cohesive_energy_eV_per_atom": 5.34, "band_gap_eV": 0.47, "gap_is_direct": false, "least_direct_gap_eV": 0.5, "density_g_per_cm3": 7.28, "volume_Å3_per_atom": 16.41, "magnetic_order": "antiferromagnetic", "kind_of_order_is_decided_in_this_method": true, "net_moment_μB_per_formula_unit": 0.0, "formation_energy_with_spin_orbit_eV_per_atom": -1.434, "band_gap_with_spin_orbit_eV": 0.36, "dimensions_of_bonding": 3, "is_polar": false, "nearest_neighbours_Å": {"U–N": 2.11, "Ca–N": 2.51, "Sr–N": 2.58}, "neighbours": {"Sr1": "6 N (4 at 2.62 and 2 at 2.76 Å) [SrN₆ octahedron, angles 77 to 103°]", "Sr2": "6 N (1 at 2.58, 2 at 2.74 and 3 at 2.79 Å) [SrN₆ octahedron, angles 77 to 98°]", "Ca": "6 N (2 at 2.51 and 4 at 2.56 Å) [CaN₆ octahedron, angles 78 to 102°]", "U": "6 N at 2.11 to 2.45 Å, 2 Ca at 3.51 Å, 6 Sr at 3.55 to 3.72 Å and 4 U at 3.62 Å [UN₆ octahedron, uneven bonds, angles 80 to 101°]", "N1": "2 U at 2.35 Å, 1 Ca at 2.51 Å and 3 Sr (1 at 2.58 and 2 at 2.74 Å)", "N2": "3 U (1 at 2.28 and 2 at 2.45 Å) and 3 Sr (1 at 2.76 and 2 at 2.79 Å)", "N3": "1 U at 2.11 Å, 2 Ca at 2.56 Å and 3 Sr (2 at 2.62 and 1 at 2.79 Å)"}, "shortest_distances_of_other_pairs_Å": {"Sr–Sr": 3.52, "Sr–Ca": 3.55, "Ca–Ca": 3.62}, "lowest_mixture_of_other_formulas": [{"formula": "Sr2UN3", "space_group": "Fddd", "share_of_atoms": 0.75, "formation_energy_eV_per_atom": -1.387, "structure_is_by_analogy": true}, {"formula": "Ca2UN3", "space_group": "Fddd", "share_of_atoms": 0.25, "formation_energy_eV_per_atom": -1.584, "structure_is_by_analogy": true}], "energy_above_that_mixture_meV_per_atom": 25}, "notes_on_the_results": {"notes": ["Through its 6 N, Sr1 shares edges with 6 Sr, 2 Ca and 4 U, and corners with 4 Ca and 2 U. Through its 6 N, Sr2 shares edges with 6 Sr, 2 Ca and 4 U, and corners with 1 Ca and 5 U. Through its 6 N, Ca shares edges with 6 Sr, 2 Ca and 4 U, and corners with 6 Sr. Through its 6 N, U shares edges with 6 Sr, 2 Ca and 4 U, and corners with 6 Sr."]}, "run_times": {"relaxation_and_ground_state": ["The learned potential PET-OMat, first guess at the structure, which DFT may not use (12 atoms): 11 s on 4 vCPUs (AMD EPYC).", "r²SCAN single point, 5 runs (12 atoms): from 17 s (80 k-points, light settings) to 41 s (80 k-points, spin-polarised, light settings) on 4 vCPUs (Intel Xeon), summing to 2.5 min.", "r²SCAN single point, 14 runs (spin-polarised): from 7 s (24 atoms, 40 k-points, light settings) to 67 s (24 atoms, 96 k-points) on 16 vCPUs, summing to 6.2 min.", "r²SCAN relaxation (12 atoms, 96 k-points, spin-polarised, 8 steps): 95 s on 16 vCPUs (Intel Xeon).", "r²SCAN single point with band energies, 3 runs (24 atoms, spin-polarised): from 28 s (36 k-points, bands at 14 k-points) to 1.8 min (96 k-points, bands at 149 k-points) on 16 vCPUs (Intel Xeon), summing to 3.1 min.", "r²SCAN+SOC single point with band energies, 2 runs (24 atoms, 36 k-points): 47 s (with a search for the band edges over many further k-points) and 1.7 min (bands at 14 k-points) on 16 vCPUs.", "Together these used 3.7 vCPU-hours."]}}